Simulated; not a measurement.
{"title": "C in place of As, by its depth in GaAs(110)", "sort": "surface segregation", "process": "epitaxy on GaAs from the vapour, or its doping, pretreatment or contamination", "equation": "C (deep) + As (shallow) → C (shallow) + As (deep)", "surface": "GaAs(110): unreconstructed, and the face of cleavage rather than the usual one of growth. It is clean.", "series": [{"series": "surface segregation, as the face changes (dopant: C; its sublattice: anion sites; crystal: GaAs; cover: none)", "what_changes": "the face", "here": "(110)"}, {"series": "surface segregation, as the dopant changes (its sublattice: anion sites; crystal: GaAs; face: (110); cover: none)", "what_changes": "the dopant", "here": "C"}, {"series": "surface segregation, as the crystal changes (dopant: C; its sublattice: anion sites; face: (110); cover: none)", "what_changes": "the crystal", "here": "GaAs"}, {"series": "surface segregation, as the strain changes (dopant: C; its sublattice: anion sites; crystal: GaAs; face: (110); cover: none)", "what_changes": "the strain", "here": "none"}], "method": {"slab": "The slab has 9 atomic layers, and was built at the bulk's r²SCAN+rVV10 lattice constants. Its lowest layer is held, as is the underside's ending of H. The top's reconstruction and cover were chosen, and weren't tested against others. The dopant was relaxed from the lattice's sites. No other form, such as an interstitial, was searched for. For this record DFT relaxed all but the 24 held atoms of the slab's 120 (Ga₅₄As₅₃CH₁₂), in a periodic cell of 11.98 by 11.30 Å at 90° (1.35 nm²) that is 30 Å high.", "dft": "Plane-wave PAW DFT in our DFT code, with a cutoff of 510 eV (around which the plane waves fade out), a 2×2 mesh of k-points shifted from Γ by 0.5 and 0.5 of a step, Gaussian smearing of 0.02 eV and a dipole correction. Structures were converged on r²SCAN+rVV10's own forces, to 0.03 eV/Å unless a doubt says otherwise, by our optimiser, in which a learned potential only chooses the next point. Each energy is then a single point with a search for lower electronic states, magnetic ones included. The values in HSE06-D3(BJ), rev-vdW-DF2 and RPBE are such single points on r²SCAN+rVV10's structures, and not those methods' own minima or saddles. RPBE has no dispersion term, so can put a state that dispersion binds, as it does a large adsorbed molecule, far too high.", "search": "Each slab was relaxed by DFT from the built lattice, with no search for rebuilt forms, so a lower form may exist.", "warnings": "The optimiser's points go through the program's interface for dynamics, which can warn of a trajectory's energy whenever the search jumps to an unrelated structure. A real change of electronic state at a given structure shows against its single point, and is then listed as a doubt."}, "known_errors": ["This sort of step missed our check against measurements. Against 6 measured segregation enthalpies on Si(001) and Ge(001), r²SCAN+rVV10 was off by 0.29 eV on average (53% of their mean size), and too low in 4. On the same structures the error was 0.30 eV (53%) in HSE06-D3(BJ), 0.26 eV (47%) in rev-vdW-DF2, 0.28 eV (51%) in RPBE. Of 9 differences over 0.3 eV between those cases, r²SCAN+rVV10 had the right sign in 8, and was off by 0.39 eV (72%) on average. The references are all one laboratory's, from growth that may not have reached equilibrium, and no compound was checked.", "On our structures, mostly of non-metals, VASP's single points repeated 133 of r²SCAN+rVV10's barriers to 0.008 eV on average (1% of their mean size), and 159 reaction energies to 0.012 eV (1%). A finer k-mesh moved such values by under 0.01 eV on average (under 1%), and by 0.17 eV at most.", "Segregation energies can depend more on the k-mesh than that average, where the dopant gives a carrier. A dopant can also give its carrier to the surface's own states, and its energy then needn't have levelled off by the deep reference's layer.", "Energies are electronic ones, extrapolated to no smearing, with no zero-point, thermal or entropy terms and no spin–orbit coupling. They hold for this slab and coverage, and the slab's size wasn't varied for this case."], "values": [{"quantity": "segregation energy to the top atomic layer", "definition": "The neutral slab's energy with the C atom there, less that with it in the sixth atomic layer, so it's negative where the shallower site is favoured. There is one C atom to 135 Å² of the face, so neither state is the dilute bulk's.", "eV": {"r²SCAN+rVV10": 0.14, "HSE06-D3(BJ)": -0.13, "rev-vdW-DF2": 0.53, "RPBE": 0.45}, "agreement": "The slab's 3 methods with dispersion disagree on the sign, and span 0.66 eV, or 471% of r²SCAN+rVV10's value. RPBE, without dispersion, has the same sign as r²SCAN+rVV10."}, {"quantity": "segregation energy to the second atomic layer", "definition": "As for the value before, at this site.", "eV": {"r²SCAN+rVV10": -0.15, "HSE06-D3(BJ)": -0.2, "rev-vdW-DF2": -0.07, "RPBE": -0.08}, "agreement": "The slab's 3 methods with dispersion agree on the sign, and span 0.13 eV, or 87% of r²SCAN+rVV10's value. RPBE, without dispersion, has the same sign as r²SCAN+rVV10."}, {"quantity": "segregation energy to the third atomic layer", "definition": "As for the value before, at this site.", "eV": {"r²SCAN+rVV10": 0.1, "HSE06-D3(BJ)": 0.08, "rev-vdW-DF2": 0.13, "RPBE": 0.15}, "agreement": "The slab's 3 methods with dispersion agree on the sign, and span 0.05 eV. RPBE, without dispersion, has the same sign as r²SCAN+rVV10."}, {"quantity": "segregation energy to the fourth atomic layer", "definition": "As for the value before, at this site.", "eV": {"r²SCAN+rVV10": -0.04, "HSE06-D3(BJ)": -0.05, "rev-vdW-DF2": -0.03, "RPBE": -0.02}, "agreement": "The slab's 3 methods with dispersion agree on the sign, and span 0.02 eV."}], "notes": ["HSE06-D3(BJ)'s values are less sure, since the program warned of the state “C in the second atomic layer”, the state “C in the third atomic layer”, the state “C in the fourth atomic layer” and the state “C in the sixth atomic layer” (gap may close).", "In HSE06-D3(BJ) the atoms' moments differ much from r²SCAN+rVV10's in the state “C in the fourth atomic layer” and the state “C in the sixth atomic layer”."], "states": {"about": "All of these are r²SCAN+rVV10's, unless a key names another method. An atom's number is its place in the cell, and a bonded neighbour is any atom within about 1.3 times the sum of the covalent radii, which at a saddle can be a mere contact. Atoms' moments are Hirshfeld's. A slab's gap and edges are those of the whole thin slab at its k-points, surface states and underside included, so they aren't the material's own. Those points omit Γ, so they can overstate even the slab's gap, and serve only to compare states. The dipole is the whole cell's, and is positive where its positive end is on top.", "each": [{"state": "C in the top atomic layer", "formula": "Ga₅₄As₅₃CH₁₂", "forms_relaxed_by_dft": 1, "bonded_neighbours_Å": {"C2": "Ga4 1.97, Ga5 1.97, Ga14 2.00"}, "bader_charges_e": {"C2": -1.22}, "moments_muB": {"cell": 1.0, "C2": 0.65}, "gap_eV": {"r²SCAN+rVV10": 1.05, "HSE06-D3(BJ)": 1.46}, "band_edges_from_the_vacuum_eV": {"r²SCAN+rVV10": {"highest_filled": -5.22, "lowest_empty": -4.16}, "HSE06-D3(BJ)": {"highest_filled": -5.37, "lowest_empty": -3.91}}, "dipole_e_Å": -0.05, "positions_Å": "C2 3.99 1.48 22.68; Ga4 2.18 2.23 22.75; Ga5 5.81 2.23 22.75; Ga14 3.99 0.02 21.32"}, {"state": "C in the second atomic layer", "formula": "Ga₅₄As₅₃CH₁₂", "forms_relaxed_by_dft": 1, "bonded_neighbours_Å": {"C17": "Ga5 1.98, Ga29 2.03, Ga21 2.03, Ga20 2.04"}, "bader_charges_e": {"C17": -1.45}, "moments_muB": {"cell": 0.73}, "gap_eV": {"r²SCAN+rVV10": 0.03, "HSE06-D3(BJ)": 0.1}, "band_edges_from_the_vacuum_eV": {"HSE06-D3(BJ)": {"highest_filled": -5.67, "lowest_empty": -5.57}}, "dipole_e_Å": -0.36, "positions_Å": "Ga5 5.98 2.73 22.44; C17 5.99 4.18 21.08; Ga20 4.32 5.34 21.24; Ga21 7.65 5.34 21.24; Ga29 5.99 2.99 19.44"}, {"state": "C in the third atomic layer", "formula": "Ga₅₄As₅₃CH₁₂", "forms_relaxed_by_dft": 1, "bonded_neighbours_Å": {"C26": "Ga38 2.02, Ga14 2.04, Ga29 2.04, Ga28 2.04"}, "bader_charges_e": {"C26": -1.43}, "moments_muB": {"cell": 0.42}, "gap_eV": {"r²SCAN+rVV10": 0.01, "HSE06-D3(BJ)": 0.09}, "dipole_e_Å": -0.26, "positions_Å": "Ga14 3.99 0.22 20.88; C26 3.99 1.36 19.18; Ga28 2.32 2.53 19.18; Ga29 5.66 2.53 19.18; Ga38 3.99 0.16 17.55"}, {"state": "C in the fourth atomic layer", "formula": "Ga₅₄As₅₃CH₁₂", "forms_relaxed_by_dft": 1, "bonded_neighbours_Å": {"C41": "Ga53 2.03, Ga29 2.03, Ga45 2.04, Ga44 2.04"}, "bader_charges_e": {"C41": -1.43}, "gap_eV": {"r²SCAN+rVV10": 0.0, "HSE06-D3(BJ)": 0.08}, "dipole_e_Å": -0.18, "positions_Å": "Ga29 5.99 2.99 18.84; C41 5.99 4.17 17.19; Ga44 4.32 5.34 17.22; Ga45 7.66 5.34 17.22; Ga53 5.99 2.99 15.54"}, {"state": "C in the sixth atomic layer", "formula": "Ga₅₄As₅₃CH₁₂", "forms_relaxed_by_dft": 1, "bonded_neighbours_Å": {"C65": "Ga53 2.03, Ga77 2.03, Ga69 2.04, Ga68 2.04"}, "bader_charges_e": {"C65": -1.43}, "gap_eV": {"r²SCAN+rVV10": 0.0, "HSE06-D3(BJ)": 0.08}, "dipole_e_Å": -0.02, "positions_Å": "Ga53 5.99 2.99 14.86; C65 5.99 4.16 13.20; Ga68 4.32 5.33 13.20; Ga69 7.66 5.33 13.20; Ga77 5.99 2.98 11.54"}]}, "run_times": ["r²SCAN+rVV10 relaxation in our DFT code, with the learned potential PET-MAD choosing the steps, 5 runs (120 atoms): 454 to 653 s each on 32 vCPUs (AMD EPYC).", "r²SCAN+rVV10 single point in our DFT code, with a search for lower electronic states, 5 runs (120 atoms): 325 to 711 s each on 32 vCPUs (AMD EPYC, Intel Xeon).", "rev-vdW-DF2 single point in our DFT code, with a search for lower electronic states, 5 runs (120 atoms): 195 to 525 s each on 32 vCPUs (AMD EPYC, Intel Xeon).", "RPBE single point in our DFT code, with a search for lower electronic states, 5 runs (120 atoms): 160 to 662 s each on 32 vCPUs (AMD EPYC, Intel Xeon).", "HSE06-D3(BJ) single point in our DFT code, with a search for lower electronic states, 5 runs (120 atoms): 496 to 2,747 s each on 60 vCPUs (AMD EPYC, Intel Xeon)."]}